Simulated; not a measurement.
{"formula": "Eu3CdO", "space_group": "Pm-3m", "property": "magnetic ground state among collinear orders", "method": {"name": "r²SCAN+rVV10", "program": "dft", "known_error": "On compounds whose moments are Eu's in our tests, it told rightly whether a magnet has a net moment or is an antiferromagnet in 40 of 65, gave a net moment to 25 of the 51 antiferromagnets, and gave moments to all 6 that have no magnetic order. Its competing phases and elements may have used any of our builds. Put on one zero, their energies agreed within 0.13 meV per atom in nine of ten, but about one magnetic run in fifty ended in another state."}, "notes": ["The moments are spins alone, and a site's is that within a sphere whose radius is about 0.4 of its atom's shortest bond.", "The polarisation is averaged over about 0.1 eV.", "Eu's filled 4f levels lie too high, and can add states of one spin at the Fermi level, so the polarisation may be far too large.", "r²SCAN puts Eu's filled 4f levels too high, which narrows the gap of a compound of divalent Eu or closes it, and its volume can be 5% too small. It also binds trivalent Eu too weakly, by about 0.6 eV for each Eu atom beyond its usual error, in our test against measurement."], "caution": "Some of these results are doubtful; see the notes after them.", "values": {"magnetic_order": "ferromagnetic", "kind_of_order_is_decided_in_this_method": true, "net_moment_μB_per_formula_unit": 22.49, "magnetisation_T": 2.09, "site_moments_μB": {"Eu": 6.72, "Cd": 0.23, "O": -0.09}, "spin_polarisation_at_fermi_level_percent": 53, "list_of_orders": [{"order": "parallel spins", "energy_meV_per_magnetic_atom": 0}, {"order": "spins opposed in 1/4 of the Eu–Eu pairs at 3.54 Å and half of the bridged Eu–Eu pairs at 5.00 Å", "energy_meV_per_magnetic_atom": 22}, {"order": "spins opposed in half of the Eu–Eu pairs at 3.54 Å and all of the bridged Eu–Eu pairs at 5.00 Å", "energy_meV_per_magnetic_atom": 26}]}, "structure": {"cell": {"a": 5.003}, "sites": [["Eu", "3c", 0, 0.5, 0.5], ["Cd", "1a", 0, 0, 0], ["O", "1b", 0.5, 0.5, 0.5]], "relaxed_in": "r²SCAN+rVV10", "starting_structure": "a calculated one from the Alexandria database"}, "ground_state": {"method": "r²SCAN+rVV10", "program": "dft", "energy_above_hull_meV_per_atom": 0}, "notes_on_the_results": {"notes": ["By their coarse meshes of k-points, the list's energies can be several meV off.", "The pairs that O bridges at over 140° are Eu–O–Eu at 5.00 Å (180°).", "This is the lowest state found from six collinear starts. The list's distances and energies, per Eu, are from rougher runs with fewer k-points, on the structure relaxed from parallel spins. With the two compared states relaxed and with the full k-points, the best other state of short period (spins opposed in half of the Eu–Eu pairs at 3.54 Å and all of bridged Eu–Eu at 5.00 Å) lies 23 meV per Eu higher. An order that turns over less often, as with two layers up and two down, or unevenly, as with one spin in four, lies closer to parallel spins, at +17.2 meV per Eu with the full k-points, but isn't counted as the best other state. The list leaves out further states, from +45 up.", "r²SCAN+rVV10 can choose the wrong magnetic order in a metal."]}}